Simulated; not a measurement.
{"title": "On GaF₃(01-12) at its fivefold site, one Ga atom takes 1 THF", "sort": "ligand addition", "process": "A model of a step in thermal atomic layer etching. Materials and reagents are varied systematically, so this pair needn't be a known or workable etch.", "surface": "GaF₃(01-12) at its fivefold site. The reacting atom is one of the top Ga atoms, chosen for its low coordination. It starts with 5 F as neighbours, of which no F is terminal.", "notation": "Each energy is that of its equation's right side less the left, so it's negative where energy is released. What isn't in square brackets is a gas. THF is tetrahydrofuran.", "series": [{"series": "On fluorides and fluorinated surfaces, a metal atom takes 1 THF", "what_changes": "the surface", "here": "GaF₃(01-12) at its fivefold site"}, {"series": "On GaF₃(01-12) at its fivefold site, one Ga atom takes 1 of a neutral base", "what_changes": "the ligand", "here": "THF"}, {"series": "On GaF₃(01-12) at its fivefold site, one Ga atom takes one THF after another", "what_changes": "their number", "here": 1}], "method": {"slab": "The slab was cut from the crystal, at r²SCAN+rVV10's lattice, as a stoichiometric and nonpolar one whose ending the learned potential PET-MAD chose. Both its sides were relaxed in r²SCAN+rVV10 before its lowest atoms were held. For this record DFT relaxed all but the 56 held atoms of the slab's 192 (Ga₄₈F₁₄₄), in a periodic cell of 14.21 by 14.21 Å at 86° (2.01 nm²) that is 30 Å high.", "dft": "Plane-wave PAW DFT in our DFT code, with a cutoff of 570 eV (around which the plane waves fade out), the Γ point alone, Gaussian smearing of 0.02 eV and a dipole correction. Each gas is one molecule in a box, at the same cutoff. Structures were converged on r²SCAN+rVV10's own forces, to 0.03 eV/Å unless a doubt says otherwise, by our optimiser, in which a learned potential only chooses the next point. Each energy is then a single point with a search for lower electronic states, magnetic ones included. The values in HSE06-D3(BJ), rev-vdW-DF2, RPBE and ωB97M-V are such single points on r²SCAN+rVV10's structures, and not those methods' own minima or saddles. RPBE has no dispersion term, so can put a state that dispersion binds, as it does a large adsorbed molecule, far too high.", "search": "Each changed surface was searched with the potential PET-MAD-S 1.6, learned from r²SCAN without spin, with D3(BJ) added, in 144 to 480 relaxations from random starts, short hot dynamics, ligands placed anew and hops of anions. Only forms in which every ligand is whole and bonded to the reacting atom, and no other metal atom has moved by over 1.6 Å, were counted. Those counts include a deeper search, from new starts and with more moves of anions, for the surface without its Ga atom and 3 F. The vacancy was also searched without the limit on moves. More starts were then made from these states' forms and their relatives' (with other ligands, or more or fewer, on this slab or a like one), and most were first relaxed and ranked with a second learned potential. Such a start led DFT to the given form of [the surface without its Ga atom and 3 F, with its other metal atoms free to change sites]. This record's counts and times leave out that ranking, and the starts that weren't kept. Molecules' shapes and spins were searched with the learned potential OrbMol-v2. DFT relaxed the lowest one or few of each, and its own lowest is given. A lower form may exist.", "crystal": "The bulk crystal is GaF₃ in the space group R-3c, relaxed in r²SCAN+rVV10, with a 5×5×5 mesh of k-points."}, "known_errors": ["This sort of step hasn't been checked against measurements on surfaces.", "A search with twice the effort and another seed led DFT to a form of one of the changed surfaces over 0.1 eV lower in 11 of 46 repeated cases (by up to 1.33 eV). Those repeats were made without any deeper search. On halides, slabs with 1.5 to 2.1 times the atoms changed 12 cases' energies by 0.076 eV on average (2.1% of their mean size), and by at most 0.22. VASP, on the same structures and where it found the same total moments, changed 26 cases' energies by 0.035 eV on average (1.3% of their mean size), and by at most 0.18. A finer k-mesh changed 24 cases' energies by 0.007 eV on average (0.2% of their mean size), and by at most 0.08.", "With two or more ligands on the atom, one search alone can miss a far lower form. ", "Molecules and crystals passed our check of the changes between like cases, against measured or tabulated enthalpies, which include the vibrations that these energies lack. r²SCAN+rVV10's mean errors, with their shares of the enthalpies' mean size, were 0.17 eV (5%) for 19 sublimations of halides, 0.10 eV (9%) for 13 gaseous dimers and adducts, 0.31 eV (33%) for 9 gas reactions that each exchange two to four F for Cl (half of it from InF₃ alone) and 0.33 eV (35%) for 4 reactions that form gaseous acetylacetonates. In the first two groups its values mostly lie above the enthalpies. On r²SCAN+rVV10's structures the four shares were 4, 8, 50 and 52% in HSE06-D3(BJ); 11, 10, 39 and 46% in rev-vdW-DF2; 43, 42, 41 and 53% in RPBE; 4, 5, 35 and 24% in ωB97M-V.", "Energies are electronic ones, extrapolated to no smearing, with no zero-point, thermal or entropy terms and no spin–orbit coupling. They hold for this slab and coverage, and the slab's size wasn't varied for this case.", "These are differences between minima. No barrier was calculated, nor any decomposition of the ligands, and each gas is the one written molecule, though some would condense or form larger ones."], "values": [{"quantity": "energy to take up the last ligand", "definition": "[the starting surface] + THF → [the surface with 1 THF on its Ga atom]", "eV": {"r²SCAN+rVV10": -1.98, "HSE06-D3(BJ)": -1.73, "rev-vdW-DF2": -1.64, "RPBE": -0.55, "ωB97M-V": -1.95}, "agreement": "The 4 methods with dispersion agree on the sign, and span 0.34 eV, or 17% of r²SCAN+rVV10's value. RPBE, without dispersion, has the same sign as r²SCAN+rVV10."}, {"quantity": "energy for the atom to leave with its ligands", "definition": "[the surface with 1 THF on its Ga atom] → [the surface without its Ga atom and 3 F] + GaF₃(THF)", "eV": {"r²SCAN+rVV10": 5.2, "HSE06-D3(BJ)": 4.6, "rev-vdW-DF2": 4.07, "RPBE": 1.95, "ωB97M-V": 5.03}, "agreement": "The 4 methods with dispersion agree on the sign, and span 1.13 eV, or 22% of r²SCAN+rVV10's value. RPBE, without dispersion, has the same sign as r²SCAN+rVV10."}, {"quantity": "energy for the atom to leave as its plain halide", "definition": "[the starting surface] → [the surface without its Ga atom and 3 F] + GaF₃", "eV": {"r²SCAN+rVV10": 4.76, "HSE06-D3(BJ)": 4.23, "rev-vdW-DF2": 3.73, "RPBE": 2.28, "ωB97M-V": 4.55}, "agreement": "The 4 methods with dispersion agree on the sign, and span 1.03 eV, or 22% of r²SCAN+rVV10's value. RPBE, without dispersion, has the same sign as r²SCAN+rVV10."}, {"quantity": "energy of the whole removal from this site", "definition": "[the starting surface] + THF → [the surface without its Ga atom and 3 F] + GaF₃(THF)", "eV": {"r²SCAN+rVV10": 3.23, "HSE06-D3(BJ)": 2.87, "rev-vdW-DF2": 2.44, "RPBE": 1.4, "ωB97M-V": 3.08}, "agreement": "The 4 methods with dispersion agree on the sign, and span 0.79 eV, or 24% of r²SCAN+rVV10's value. RPBE, without dispersion, has the same sign as r²SCAN+rVV10."}, {"quantity": "energy of the vacancy's healing", "definition": "[the surface without its Ga atom and 3 F] → [the surface without its Ga atom and 3 F, with its other metal atoms free to change sites]", "eV": {"r²SCAN+rVV10": -1.06, "HSE06-D3(BJ)": -1.05, "rev-vdW-DF2": -1.06, "RPBE": -1.36, "ωB97M-V": -1.1}, "agreement": "The 4 methods with dispersion agree on the sign, and span 0.05 eV, or 5% of r²SCAN+rVV10's value. RPBE, without dispersion, has the same sign as r²SCAN+rVV10."}, {"quantity": "energy of the whole removal from the bulk crystal", "definition": "[one Ga atom's share of the bulk crystal] + THF → GaF₃(THF)", "eV": {"r²SCAN+rVV10": 1.4, "HSE06-D3(BJ)": 1.16, "rev-vdW-DF2": 0.92, "RPBE": 0.26, "ωB97M-V": 1.29}, "agreement": "The 4 methods with dispersion agree on the sign, and span 0.48 eV, or 34% of r²SCAN+rVV10's value. RPBE, without dispersion, has the same sign as r²SCAN+rVV10."}], "notes": ["The energies of leaving and removal are to the vacancy at the atom's own site. Adding the energy of healing gives them once its neighbours have moved."], "states": {"about": "All of these are r²SCAN+rVV10's, unless a key names another method. An atom's number is its place in the cell, and a bonded neighbour is any atom within about 1.3 times the sum of the covalent radii. A slab's gap and edges are those of the whole thin slab at its k-points, surface states and underside included, so they aren't the material's own. Where a molecule has no bound empty level, its LUMO is a state of its box. The dipole is the whole cell's, and is positive where its positive end is on top. Numbers differ from state to state. Positions are those of the reacting atom, its ligands and their bonded neighbours, or of the atoms around a vacancy, with the vacuum along +z.", "each": [{"state": "the starting surface", "formula": "Ga₄₈F₁₄₄", "bonded_neighbours_Å": {"Ga44": "F173 1.83, F96 1.84, F172 1.84, F171 1.85, F175 1.85"}, "bonds_that_tie_it_to_the_surface_Å": {"Ga44": [1.83, 1.84, 1.84, 1.85, 1.85]}, "bader_charges_e": {"Ga44": 2.23}, "gap_eV": {"r²SCAN+rVV10": 4.49, "HSE06-D3(BJ)": 6.03}, "band_edges_from_the_vacuum_eV": {"r²SCAN+rVV10": {"highest_filled": -10.25, "lowest_empty": -5.76}, "HSE06-D3(BJ)": {"highest_filled": -11.43, "lowest_empty": -5.4}}, "dipole_e_Å": 0.0, "positions_Å": "Ga44 1.17 7.77 14.68; F96 -0.48 7.32 15.37; F171 2.97 8.10 14.45; F172 1.01 9.45 15.44; F173 0.60 8.18 12.99; F175 1.55 5.98 14.48"}, {"state": "the surface with 1 THF on its Ga atom", "formula": "Ga₄₈C₄H₈OF₁₄₄", "other_starts_relaxed_by_dft_lie_higher_by_eV": [0.06, 0.16], "bonded_neighbours_Å": {"Ga44": "F96 1.88, F172 1.88, F171 1.88, F175 1.89, F173 1.94, O193 1.95"}, "bonds_that_tie_it_to_the_surface_Å": {"Ga44": [1.88, 1.88, 1.88, 1.89, 1.94]}, "ligands'_bonds_to_metal_atoms_Å": ["THF: O193–Ga44 1.95"], "rise_from_its_starting_place_Å": 0.29, "bader_charges_e": {"Ga44": 2.23, "O193": -1.11, "sum over the ligands": 0.15}, "gap_eV": {"r²SCAN+rVV10": 3.27, "HSE06-D3(BJ)": 4.52}, "band_edges_from_the_vacuum_eV": {"r²SCAN+rVV10": {"highest_filled": -8.18, "lowest_empty": -4.92}, "HSE06-D3(BJ)": {"highest_filled": -9.07, "lowest_empty": -4.55}}, "dipole_e_Å": 0.94, "positions_Å": "Ga44 1.25 7.71 14.97; F96 -0.54 7.25 15.29; F171 3.03 8.10 14.48; F172 0.91 9.53 15.29; F173 0.73 8.06 13.13; F175 1.59 5.90 14.52; O193 1.58 7.57 16.88; C194 0.66 8.23 17.83; C195 0.26 7.11 18.75; C196 1.58 6.35 18.95; C197 2.38 6.60 17.67; H198 -0.17 8.66 17.26; H199 1.22 9.03 18.32; H200 -0.15 7.48 19.68; H201 -0.48 6.48 18.26; H202 2.12 6.74 19.81; H203 1.41 5.29 19.10; H204 3.34 7.07 17.84; H205 2.48 5.71 17.05"}, {"state": "THF", "formula": "C₄H₈O", "bader_charges_e": {"O1": -1.09}}, {"state": "the surface without its Ga atom and 3 F", "formula": "Ga₄₇F₁₄₁", "other_starts_relaxed_by_dft_lie_higher_by_eV": [0.08, 0.1, 0.12, 0.19], "bonded_neighbours_Å": {"F170": "Ga40 1.77", "F172": "Ga44 1.72", "F95": "Ga15 1.73", "Ga47": "F180 1.72, F158 1.84, F173 1.89, F166 1.92, F76 1.93", "Ga44": "F172 1.72, F168 1.85, F169 1.89, F98 1.91, F171 1.92", "Ga45": "F179 1.72, F140 1.83, F127 1.86, F148 1.94, F167 1.97", "Ga31": "F174 1.86, F138 1.87, F141 1.90, F139 1.91, F137 1.92, F140 1.94"}, "gap_eV": {"r²SCAN+rVV10": 4.33, "HSE06-D3(BJ)": 5.87}, "dipole_e_Å": 0.64, "positions_Å": "Ga31 8.52 7.81 14.83; Ga44 1.09 4.17 14.93; Ga45 5.00 7.67 15.12; Ga47 1.45 11.27 14.92; F95 12.64 7.85 16.36; F170 0.66 8.26 12.97; F172 1.39 5.84 15.25"}, {"state": "GaF₃(THF)", "formula": "GaC₄H₈OF₃", "bonded_neighbours_Å": {"Ga1": "F4 1.74, F3 1.74, F2 1.75, O5 1.98"}, "bader_charges_e": {"Ga1": 2.09, "F2": -0.74, "F3": -0.73, "F4": -0.73, "O5": -1.1}, "homo_lumo_gap_eV": {"r²SCAN+rVV10": 7.1, "HSE06-D3(BJ)": 8.18}, "positions_Å": "Ga1 7.42 8.13 7.85; F2 7.55 9.57 8.84; F3 7.72 8.35 6.15; F4 6.22 6.98 8.40; O5 9.10 7.22 8.39; C6 9.30 7.14 9.83; C7 10.18 8.34 10.20; C8 10.71 8.87 8.84; C9 10.33 7.78 7.85; H10 9.79 6.18 10.02; H11 8.31 7.14 10.29; H12 9.60 9.10 10.71; H13 10.99 8.02 10.85; H14 10.20 9.80 8.59; H15 11.78 9.05 8.85; H16 11.06 6.97 7.82; H17 10.11 8.13 6.84"}, {"state": "GaF₃", "formula": "GaF₃", "bonded_neighbours_Å": {"Ga1": "F4 1.72, F2 1.72, F3 1.72"}, "bader_charges_e": {"Ga1": 2.07, "F4": -0.69}}, {"state": "the surface without its Ga atom and 3 F, with its other metal atoms free to change sites", "formula": "Ga₄₇F₁₄₁", "other_starts_relaxed_by_dft_lie_higher_by_eV": [0.74, 0.94, 0.95, 1.15, 1.26], "bonded_neighbours_Å": {"F172": "Ga45 1.95, Ga44 1.96", "Ga45": "F95 1.85, F170 1.86, F169 1.90, F172 1.95, F97 1.98, F96 1.99", "F169": "Ga45 1.90, Ga47 1.97", "F170": "Ga45 1.86, Ga40 1.89", "F95": "Ga45 1.85, Ga15 1.92", "Ga15": "F174 1.71, F179 1.89, F99 1.90, F177 1.91, F95 1.92", "Ga31": "F139 1.72, F138 1.84, F137 1.90, F166 1.91, F127 2.01", "Ga16": "F102 1.85, F101 1.87, F100 1.89, F177 1.90, F99 1.91, F98 1.93"}, "gap_eV": {"r²SCAN+rVV10": 4.44, "HSE06-D3(BJ)": 5.98}, "dipole_e_Å": 0.3}]}, "run_times": ["r²SCAN+rVV10 relaxation in our DFT code, with the learned potential PET-MAD choosing the steps, 15 runs (188 to 205 atoms): 59 to 362 s each on 16 vCPUs (AMD EPYC, AMD EPYC 9755, Intel Xeon).", "r²SCAN+rVV10 single point in our DFT code, with a search for lower electronic states, 15 runs (188 to 205 atoms): 98 to 352 s each on 16 vCPUs (AMD EPYC, AMD EPYC 9755, Intel Xeon 6975P-C).", "search for low forms with the learned potential PET-MAD and D3(BJ), 5 runs (188 to 205 atoms): 2,524 to 4,671 s each on 16 vCPUs (AMD EPYC, Intel Xeon).", "search for low forms with the learned potential PET-MAD and D3(BJ) (192 atoms): 2,441 s on 32 vCPUs (Intel Xeon).", "rev-vdW-DF2 single point in our DFT code, with a search for lower electronic states, 4 runs (188 to 205 atoms): 71 to 220 s each on 16 vCPUs (AMD EPYC, AMD EPYC 9755, Intel Xeon 6975P-C).", "RPBE single point in our DFT code, with a search for lower electronic states, 4 runs (188 to 205 atoms): 50 to 176 s each on 16 vCPUs (AMD EPYC, AMD EPYC 9755, Intel Xeon 6975P-C).", "HSE06-D3(BJ) single point in our DFT code, with a search for lower electronic states, 2 runs (188 to 192 atoms): 20 to 21 s each on one H200.", "ωB97M-V single point in our DFT code, with a search for lower electronic states (192 atoms): 58 s on one H200.", "HSE06-D3(BJ) single point in our DFT code, with a search for lower electronic states, 2 runs (188 to 205 atoms): 21 to 24 s each on one H100.", "ωB97M-V single point in our DFT code, with a search for lower electronic states, 3 runs (188 to 205 atoms): 59 to 76 s each on one H100.", "search for a molecule's low forms with the learned potential OrbMol-v2, 3 runs (4 to 17 atoms): 16 to 52 s each on 8 vCPUs (AMD EPYC).", "r²SCAN+rVV10 relaxation of a molecule in our DFT code, with the learned potential OrbMol-v2 choosing the steps, 3 runs (4 to 17 atoms): 16 to 27 s each on 16 vCPUs (AMD EPYC).", "r²SCAN+rVV10 single point of a molecule in our DFT code, with a search for lower electronic states, 2 runs (4 to 13 atoms): 29 to 41 s each on 8 vCPUs (AMD EPYC).", "rev-vdW-DF2 single point of a molecule in our DFT code, with a search for lower electronic states, 2 runs (4 to 13 atoms): 20 to 26 s each on 8 vCPUs (AMD EPYC).", "RPBE single point of a molecule in our DFT code, with a search for lower electronic states, 2 runs (4 to 13 atoms): 10 to 13 s each on 8 vCPUs (AMD EPYC).", "HSE06-D3(BJ) single point of a molecule in our DFT code, with a search for lower electronic states, 2 runs (4 to 13 atoms): 23 to 38 s each on 8 vCPUs (AMD EPYC).", "a run of our DFT code that needed more memory (13 atoms): 41 s on 8 vCPUs (AMD EPYC).", "ωB97M-V single point of a molecule in our DFT code, with a search for lower electronic states, 2 runs (13 to 17 atoms): 18 to 24 s each on one H200.", "r²SCAN+rVV10 single point of a molecule in our DFT code, with a search for lower electronic states (17 atoms): 34 s on 16 vCPUs (AMD EPYC).", "rev-vdW-DF2 single point of a molecule in our DFT code, with a search for lower electronic states (17 atoms): 25 s on 16 vCPUs (AMD EPYC).", "RPBE single point of a molecule in our DFT code, with a search for lower electronic states (17 atoms): 14 s on 16 vCPUs (AMD EPYC).", "HSE06-D3(BJ) single point of a molecule in our DFT code, with a search for lower electronic states (17 atoms): 15 s on one H200.", "ωB97M-V single point of a molecule in our DFT code, with a search for lower electronic states (4 atoms): 61 s on 8 vCPUs (AMD EPYC).", "r²SCAN+rVV10 single point of the bulk crystal in our DFT code, with a search for lower electronic states (8 atoms): 5 s on 16 vCPUs (AMD EPYC).", "rev-vdW-DF2 single point of the bulk crystal in our DFT code, with a search for lower electronic states (8 atoms): 5 s on 16 vCPUs (AMD EPYC).", "RPBE single point of the bulk crystal in our DFT code, with a search for lower electronic states (8 atoms): 4 s on 16 vCPUs (AMD EPYC).", "HSE06-D3(BJ) single point of the bulk crystal in our DFT code, with a search for lower electronic states (8 atoms): 56 s on 16 vCPUs (AMD EPYC).", "ωB97M-V single point of the bulk crystal in our DFT code, with a search for lower electronic states (8 atoms): 18 s on one H200."]}